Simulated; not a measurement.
{"formula": "Cd2P3I", "space_group": "C2/c", "property": "electric field gradients and quadrupole couplings", "method": {"name": "r²SCAN", "program": "dft", "known_error": "In our tests on 74 crystals, 83 quadrupole couplings of various elements lay typically 10% from the measured ones, and within 25% four times in five, though small ones can be far off."}, "notes": ["The gradients are for atoms at rest. Vzz is the tensor's principal value of largest size. A coupling is the size of eQVzz/h, for the isotope's tabulated quadrupole moment Q (Stone, IAEA, INDC(NDS)-0833, 2021). A site's number counts its element's sites in the structure's order.", "Spin–orbit coupling is left out, which can move the gradients at and beside I. In our tests it moved some heavy elements' by next to nothing, and Bi's in Bi₂Se₃ by over half.", "The remaining notes are on the crystal's structure and ground state.", "A measured crystal that otherwise matches it is reported with a distortion to a lower symmetry, which the calculated one lacks.", "The gap in r²SCAN is typically 20 to 30% too narrow, by our tests."], "caution": "Some of these results are doubtful; see the notes after them.", "values": {"sites": {"Cd": {"Vzz_1e21_V_per_m2": -13.1, "asymmetry": 0.97}, "P1": {"Vzz_1e21_V_per_m2": -7.45, "asymmetry": 0.88}, "P2": {"Vzz_1e21_V_per_m2": -7.86, "asymmetry": 0.79}, "I": {"Vzz_1e21_V_per_m2": -21.2, "asymmetry": 0.15, "Vzz_axis": "along c", "isotope": "127I", "quadrupole_coupling_size_MHz": 353, "highest_NQR_line_MHz": 105}}}, "structure": {"cell": {"a": 8.319, "b": 9.355, "c": 7.582, "beta": 99.58}, "sites": [["Cd", "8f", 0.2485, 0.1424, 0.2205], ["P", "4e", 0, 0.305, 0.25], ["P", "8f", 0.1106, 0.4545, 0.4612], ["I", "4e", 0, 0.8788, 0.25]], "relaxed_in": "r²SCAN", "starting_structure": "a calculated one from the Materials Project"}, "ground_state": {"method": "r²SCAN", "program": "dft", "energy_above_hull_meV_per_atom": 4, "magnetic_order": "none"}, "notes_on_the_results": {"notes": ["By Löwdin's projections, I's p orbital along the axis of Vzz holds 1.94 electrons, and the two across it 1.85 each on average. These counts move charge from anions to cations, so they compare only between sites with like neighbours, and to about 0.03 electron. In our tests an imbalance of under 0.2 electron followed the gradient poorly.", "Where the asymmetry is near 1, Vzz's sign and axis say little."]}, "run_times": {"this_property": ["r²SCAN single point with electric field gradients (12 atoms, 147 k-points): 16 s on 4 vCPUs (AMD EPYC).", "r²SCAN single point (12 atoms, 147 k-points): 20 s on 4 vCPUs (AMD EPYC).", "Together these used 2.4 vCPU-minutes."]}}